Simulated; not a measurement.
{"formula": "Hg(NH2)Cl", "space_group": "Pmma", "property": "electronic permittivity and Born charges", "method": {"name": "HSE06 perturbation theory, with the ions held, on the structure from r²SCAN+rVV10", "program": "dft", "known_error": "In our tests of HSE06 on 19 crystals without moments, the electronic permittivity was typically 2% from the measured one, and at worst 35% too low, but no tested crystal was molecular or hydrogen-bonded."}, "notes": ["The indices and the reflectance, at normal incidence, hold well below the gap and above the vibrations, and the polarisability is by Clausius and Mossotti's relation. A single permittivity is a mean over directions, and the single index and the reflectance follow from the mean electronic permittivity. The principal indices are listed lowest first, and the birefringence is their spread.", "Tensors have x along a and y in the plane of a and b, and a Born tensor is that of the atom at its site's listed position, with a row for each direction of the field.", "The structure's stability wasn't tested in HSE06.", "The values leave out spin–orbit coupling.", "The remaining notes are on the crystal's structure and ground state.", "The gap in r²SCAN+rVV10 is typically 20 to 30% too narrow, by our tests."], "structure": {"cell": {"a": 6.742, "b": 4.363, "c": 5.079}, "sites": [["Hg", "2a", 0, 0, 0], ["N", "2e", 0.25, 0, 0.2395], ["H", "4k", 0.25, 0.1875, 0.3613], ["Cl", "2f", 0.25, 0.5, 0.7226]], "relaxed_in": "r²SCAN+rVV10", "starting_structure": "a calculated one from the Materials Project"}, "values": {"electronic_permittivity": 3.44, "refractive_index": 1.86, "principal_refractive_indices": [1.783, 1.834, 1.945], "birefringence": 0.162, "reflectance_below_the_gap": 0.09, "electronic_polarisability_Å3_per_formula_unit": 8.0, "electronic_permittivity_tensor": [[3.78, 0, 0], [0, 3.36, 0], [0, 0, 3.18]], "born_charges_e": [{"site": "Hg", "mean": 1.98, "tensor": [[2.44, 0, 0.45], [0, 1.95, 0], [0.04, 0, 1.54]]}, {"site": "N", "mean": -1.21, "tensor": [[-1.2, 0, 0], [0, -1.16, 0], [0, 0, -1.27]]}, {"site": "H", "mean": 0.39, "tensor": [[0.04, 0, 0], [0, 0.52, 0.26], [0, 0.47, 0.6]]}, {"site": "Cl", "mean": -1.54, "tensor": [[-1.31, 0, 0], [0, -1.84, 0], [0, 0, -1.46]]}]}, "ground_state": {"method": "r²SCAN+rVV10", "program": "dft", "energy_above_hull_meV_per_atom": 124, "magnetic_order": "none"}, "notes_on_the_results": {"notes": ["Light that passes straight through the layers has indices of 1.834 and 1.945, which differ by 0.111."]}, "run_times": {"this_property": ["HSE06 single point (10 atoms, 24 k-points): 8 s on 16 vCPUs (Intel Xeon).", "HSE06 DFPT permittivity and Born charges with their ground state (10 atoms, 24 k-points, further k-points of its own for the field's response): 41 s on 16 vCPUs (Intel Xeon).", "Together these used 13 vCPU-minutes."]}}